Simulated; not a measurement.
{"formula": "Mg4Pd5Sn6", "space_group": "R3m", "property": "Bader charges", "method": {"name": "r²SCAN, with Bader's analysis of the density", "program": "our DFT code", "known_error": "In our tests on over 100 crystals, our DFT code's and VASP's mean charges of an element differed by 0.01 e in the median, and by about 0.3 e at most, in perchlorates, where our DFT code's match a calculation with all the electrons."}, "notes": ["Sites are numbered by element in the order of the structure's list, and are given only where an element's atoms differ by 0.05 e or more.", "A Bader charge is not an oxidation state: in a salt it's usually smaller, and in an alloy it also counts how the atoms share the space.", "Our own script averages the atoms' charges, and gives any maximum of the density on a bond between two like atoms of a non-metal or metalloid to those atoms.", "Electrons between the atoms, as in an electride, count as an atom's unless the density has a maximum there.", "The values leave out spin–orbit coupling.", "The remaining notes are on the crystal's structure and ground state.", "r²SCAN puts grey tin, the reference for Sn, about 0.1 eV per atom too far below white tin, the metal (against the real difference in Mehl et al., arXiv:2010.07168). So a metal's formation energy can be about 0.1 eV too high for each Sn atom, as our fit to measured intermetallics also finds, with a wide scatter. That changes its energy above the hull only where elemental Sn is a competing phase."], "values": {"mean_charges_e": {"Mg": 1.58, "Pd": -1.41, "Sn": 0.12}, "charges_of_unlike_sites_e": {"Pd1": -1.56, "Pd2": -1.01, "Pd3": -1.54, "Pd4": -1.36, "Pd5": -1.56, "Sn1": -0.03, "Sn2": 0.21, "Sn3": -0.04, "Sn4": 0.47, "Sn5": -0.07, "Sn6": 0.17}, "mean_basin_volumes_Å3": {"Mg": 6.6, "Pd": 26.7, "Sn": 26.3}}, "structure": {"cell": {"a": 4.475, "c": 54.882}, "sites": [["Mg", "3a", 0, 0, 0], ["Mg", "3a", 0, 0, 0.197], ["Mg", "3a", 0, 0, 0.3982], ["Mg", "3a", 0, 0, 0.7978], ["Pd", "3a", 0, 0, 0.0489], ["Pd", "3a", 0, 0, 0.249], ["Pd", "3a", 0, 0, 0.4478], ["Pd", "3a", 0, 0, 0.6487], ["Pd", "3a", 0, 0, 0.8473], ["Sn", "3a", 0, 0, 0.0985], ["Sn", "3a", 0, 0, 0.301], ["Sn", "3a", 0, 0, 0.4975], ["Sn", "3a", 0, 0, 0.5987], ["Sn", "3a", 0, 0, 0.6988], ["Sn", "3a", 0, 0, 0.8964]], "relaxed_in": "r²SCAN", "starting_structure": "a guess, made by putting other elements into another crystal's structure, and relaxing or resizing it with learned potentials"}, "ground_state": {"method": "r²SCAN", "program": "our DFT code", "energy_above_hull_meV_per_atom": 1, "magnetic_order": "none"}, "run_times": {"this_property": ["Our DFT code, r²SCAN single point with Bader charges (15 atoms, 361 k-points): 26 s on 16 vCPUs (AMD EPYC)."]}}